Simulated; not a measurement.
{"formula": "Cs4Na2BiAs", "space_group": "P-6m2", "property": "Bader charges", "method": {"name": "r²SCAN+rVV10, with Bader's analysis of the density", "program": "our DFT code", "known_error": "In our tests on over 100 crystals, our DFT code's and VASP's mean charges of an element differed by 0.01 e in the median, and by about 0.3 e at most, in perchlorates, where our DFT code's match a calculation with all the electrons."}, "notes": ["A Bader charge is not an oxidation state: in a salt it's usually smaller, and in an alloy it also counts how the atoms share the space.", "Our own script averages the atoms' charges, and gives any maximum of the density on a bond between two like atoms of a non-metal or metalloid to those atoms.", "The values leave out spin–orbit coupling.", "The remaining notes are on the crystal's structure and ground state.", "The ground state's two gaps alone don't show whether spin–orbit coupling has inverted the bands.", "Without spin–orbit coupling, the gap in r²SCAN+rVV10 of a compound of Pb, Bi or Po can be far wider than the real one, as it is in PbTe and Bi₂Te₃.", "With spin–orbit coupling a gap in r²SCAN+rVV10 is usually too narrow, unless the bands are inverted, so it needn't be nearer the real one than the gap without."], "values": {"mean_charges_e": {"Cs": 0.61, "Na": 0.75, "Bi": -1.94, "As": -1.98}, "mean_basin_volumes_Å3": {"Cs": 43.1, "Na": 14.4, "Bi": 72.8, "As": 62.2}}, "structure": {"cell": {"a": 5.662, "c": 12.277}, "sites": [["Cs", "2g", 0, 0, 0.3445], ["Cs", "2h", "1/3", "2/3", 0.172], ["Na", "1e", "2/3", "1/3", 0], ["Na", "1f", "2/3", "1/3", 0.5], ["Bi", "1a", 0, 0, 0], ["As", "1d", "1/3", "2/3", 0.5]], "relaxed_in": "r²SCAN+rVV10", "starting_structure": "a calculated one from the Open Quantum Materials Database"}, "ground_state": {"method": "r²SCAN+rVV10", "program": "our DFT code", "energy_above_hull_meV_per_atom": 28, "magnetic_order": "none"}, "run_times": {"this_property": ["Our DFT code, r²SCAN+rVV10 single point with Bader charges (8 atoms, 147 k-points): 31 s on 4 vCPUs (Intel Xeon)."]}}